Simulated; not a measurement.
{"formula": "BiSc6Te5", "space_group": "C2/m", "property": "relaxed structure and formation energy", "method": {"name": "r²SCAN+rVV10", "program": "our DFT code", "known_error": "On compounds with a large volume per atom in our tests, it missed measured formation enthalpies by 0.06 eV per atom and volumes by 1.7% on average. Its competing phases and elements may have used any of our builds. Put on one zero, their energies agreed within 0.13 meV per atom in nine of ten, but about one magnetic run in fifty ended in another state."}, "notes": ["A learned potential took the relaxation's first steps, and DFT finished it. No distortion of lower symmetry was looked for, except any that an order of spins or orbitals brings, so the crystal may be unstable against one.", "The values with spin–orbit coupling rest on a further run, with no atom moved. All the others leave it out. In our tests on six compounds, our DFT code and VASP differed by 0.01 eV per atom on average in the coupling's effect on the formation energy.", "The hull is built from a list of measured and predicted phases of these elements, in the same method. Most of those were relaxed by a learned potential and then loosely by DFT, which in a few left the potential's cell as it was.", "In our tests the cohesive energies of 22 transition metals missed by 0.4 eV per atom on average, and a compound carries its elements' errors in proportion.", "Without spin–orbit coupling, which lowers free atoms of Tl, Pb, Bi and Po, the cohesive energy is too high.", "The states at the Fermi level are averaged over about 0.1 eV.", "A label such as Sc1 counts that element's sites, in the structure's order.", "Our list of phases has no other structure of this formula, so none was compared."], "values": {"formation_energy_eV_per_atom": -1.221, "energy_above_hull_meV_per_atom": 63, "cohesive_energy_eV_per_atom": 4.58, "band_gap_eV": 0.0, "states_at_fermi_level_per_eV_per_atom": 0.67, "unenhanced_sommerfeld_coefficient_mJ_per_K2_per_mol_of_atoms": 1.57, "density_g_per_cm3": 6.08, "volume_Å3_per_atom": 25.42, "magnetic_order": "none", "formation_energy_with_spin_orbit_eV_per_atom": -1.209, "band_gap_with_spin_orbit_eV": 0.0, "states_at_fermi_level_with_spin_orbit_per_eV_per_atom": 0.67, "dimensions_of_bonding": 3, "is_polar": false, "nearest_neighbours_Å": {"Sc–Te": 2.92, "Bi–Sc": 2.95}, "neighbours": {"Bi": "6 Sc (4 at 2.95 and 2 at 2.96 Å) [octahedron]", "Sc1": "5 Te (1 at 2.92, 2 at 2.93 and 2 at 2.95 Å) and 1 Bi at 2.96 Å", "Sc2": "5 Te (3 at 2.93 and 2 at 2.95 Å) and 1 Bi at 2.95 Å", "Te1": "6 Sc (2 at 2.92 and 4 at 2.93 Å)", "Te2": "6 Sc at 2.95 Å", "Te3": "6 Sc at 2.93 Å"}, "lowest_mixture_of_other_formulas": [{"formula": "ScTe", "space_group": "P6_3/mmc", "share_of_atoms": 0.667, "formation_energy_eV_per_atom": -1.363, "structure_is_from": "the Materials Project"}, {"formula": "Sc2BiTe", "space_group": "Pbcm", "share_of_atoms": 0.333, "formation_energy_eV_per_atom": -1.129, "structure_is_from": "OQMD"}], "energy_above_that_mixture_meV_per_atom": 63}, "structure": {"cell": {"a": 7.199, "b": 12.472, "c": 7.206, "beta": 109.47}, "sites": [["Bi", "2a", 0, 0, 0], ["Sc", "4i", 0.2494, 0, 0.7465], ["Sc", "8j", 0.2486, 0.3336, 0.7471], ["Te", "2d", 0, 0.5, 0.5], ["Te", "4g", 0, 0.3331, 0], ["Te", "4h", 0, 0.1667, 0.5]], "relaxed_in": "r²SCAN+rVV10", "before_relaxation": {"source": "a calculated one from the Alexandria database", "space_group": "C2/m", "cell": {"a": 7.236, "b": 12.538, "c": 7.255, "beta": 109.46}, "sites": [["Bi", "2a", 0, 0, 0], ["Sc", "4i", 0.2523, 0, 0.7484], ["Sc", "8j", 0.2476, 0.333, 0.747], ["Te", "2d", 0, 0.5, 0.5], ["Te", "4g", 0, 0.3326, 0], ["Te", "4h", 0, 0.1656, 0.5]]}}, "notes_on_the_results": {"notes": ["Through its 5 Te, each Sc shares edges with 8 Sc, and corners with 9 Sc (Sc–Te–Sc 90 to 180°). That count leaves out Bi.", "The formation energy is relative to rhombohedral Bi, hcp Sc (ferromagnetic in r²SCAN+rVV10, unlike the real metal; the moments lower that metal by about 40 meV per Sc atom) and trigonal Te.", "No lower state came from starting with parallel or opposed spins. The first, coarse run had moments, which died in the relaxation."]}, "run_times": {"relaxation_and_ground_state": ["The learned potential PET-MAD, first guess at the structure, which DFT may not use (12 atoms): 11 s on 4 vCPUs (AMD EPYC).", "Our DFT code, r²SCAN+rVV10 single point, 11 runs: from 16 s (12 atoms, 5×5×5 k-mesh, light settings) to 81 s (12 atoms, 5×5×5 k-mesh, spin-polarised, light settings) on 4 vCPUs, summing to 6.7 min.", "Our DFT code, r²SCAN+rVV10 single point (12 atoms, 5×5×5 k-mesh, spin-polarised, light settings): 24 s on 16 vCPUs (Intel Xeon Platinum 8259CL).", "Our DFT code, r²SCAN+rVV10 relaxation, 2 runs (12 atoms, 5×5×5 k-mesh, spin-polarised, 5 steps): 73 s to 1.7 min each on 4 vCPUs (Intel Xeon 6975P-C).", "Our DFT code, r²SCAN+rVV10 relaxation (12 atoms, 288 k-points, 4 steps): 37 s on 16 vCPUs (Intel Xeon 6975P-C).", "Our DFT code, r²SCAN+rVV10 single point with band energies (12 atoms, 180 k-points, bands at 241 k-points): 34 s on 16 vCPUs (Intel Xeon).", "Our DFT code, r²SCAN+rVV10 single point with density of states (12 atoms, 4×4×4 k-mesh, 8×8×8 k-mesh for the density of states): 29 s on 4 vCPUs (AMD EPYC 9R45).", "Our DFT code, r²SCAN+rVV10+SOC single point with density of states (12 atoms, 4×4×4 k-mesh, 8×8×8 k-mesh for the density of states): 52 s on 16 vCPUs (AMD EPYC).", "Together these used 81 vCPU-minutes."]}}